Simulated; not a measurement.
{"formula": "LaYH2Cl4", "space_group": "P-6m2", "property": "Bader charges", "method": {"name": "r²SCAN+rVV10, with Bader's analysis of the density", "program": "our DFT code", "known_error": "In our tests on over 100 crystals, our DFT code's and VASP's mean charges of an element differed by 0.01 e in the median, and by about 0.3 e at most, in perchlorates, where our DFT code's match a calculation with all the electrons."}, "notes": ["Sites are numbered by element in the order of the structure's list, and are given only where an element's atoms differ by 0.05 e or more.", "A Bader charge is not an oxidation state: in a salt it's usually smaller, and in an alloy it also counts how the atoms share the space.", "Our own script averages the atoms' charges, and gives any maximum of the density on a bond between two like atoms of a non-metal or metalloid to those atoms.", "The remaining notes are on the crystal's structure and ground state.", "The gap of a halide in r²SCAN+rVV10 is typically 25 to 35% too narrow, by our tests."], "structure": {"cell": {"a": 3.884, "c": 12.918}, "sites": [["La", "1a", 0, 0, 0], ["Y", "1b", 0, 0, 0.5], ["H", "1c", "1/3", "2/3", 0], ["H", "1f", "2/3", "1/3", 0.5], ["Cl", "2h", "1/3", "2/3", 0.3682], ["Cl", "2i", "2/3", "1/3", 0.1422]], "relaxed_in": "r²SCAN+rVV10", "starting_structure": "a calculated one from the Open Quantum Materials Database"}, "values": {"mean_charges_e": {"La": 1.96, "Y": 2.11, "H": -0.61, "Cl": -0.72}, "charges_of_unlike_sites_e": {"H1": -0.58, "H2": -0.64}, "mean_basin_volumes_Å3": {"La": 18.8, "Y": 14.0, "H": 7.7, "Cl": 30.0}}, "ground_state": {"method": "r²SCAN+rVV10", "program": "our DFT code", "energy_above_hull_meV_per_atom": 44, "magnetic_order": "none"}, "run_times": {"this_property": ["Our DFT code, r²SCAN+rVV10 single point with Bader charges (8 atoms, 300 k-points): 14 s on 4 vCPUs (Intel Xeon)."]}}